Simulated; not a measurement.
{"formula": "ZnSc2S4", "space_group": "Fd-3m", "property": "relaxed structure and ground state", "method": {"name": "r²SCAN+D4", "program": "dft", "in_general": "The crystal is relaxed with density functional theory in a plane-wave PAW code, using r²SCAN+D4, with spin. That is r²SCAN, a meta-GGA functional, with the D4 correction for dispersion forces. DFT starts from a learned potential's guess (PET-MAD or PET-OMat) where that lies near the starting structure, and from the starting structure too where the guess goes far. A few collinear magnetic orders are tried wherever a moment survives, and the relaxation keeps the starting symmetry unless such an order lowers it. All this is at 0 K, for perfectly ordered crystals, without zero-point energy, spin–orbit coupling or a Hubbard U. D4 adds an attraction between pairs of atoms, whose strength goes by their elements, their numbers of neighbours and their estimated charges, and a term for triples. For many elements the pairs' strength can change abruptly with the number of neighbours, which put steps of up to 40 meV per atom in the energies of their measured crystals as we scaled the cells. Such steps turned up with Be, Na, Mg, K, Ca, Cr, Mn, Fe, Co, Ni, Rb, Sr, Tc, Ru, Pd, In, Sn, Cs, Ba, Eu, Re, Os, Tl and Pb, though seldom with some of them. Smaller ones, of up to about 7 meV per atom, also turned up with some of the other elements, most often Mo and W."}, "structure": {"origin_choice": 2, "cell": {"a": 10.455}, "sites": [["Zn", "8a", 0.125, 0.125, 0.125], ["Sc", "16d", 0.5, 0.5, 0.5], ["S", "32e", 0.2544, 0.2544, 0.2544]], "relaxed_in": "r²SCAN+D4", "starting_structure": "a calculated one from the Materials Project", "before_relaxation": {"space_group": "Fd-3m", "origin_choice": 2, "cell": {"a": 10.5}, "sites": [["Zn", "8a", 0.125, 0.125, 0.125], ["Sc", "16d", 0.5, 0.5, 0.5], ["S", "32e", 0.2544, 0.2544, 0.2544]]}}, "values": {"volume_Å3_per_atom": 20.41, "density_g_per_cm3": 3.3, "formation_energy_eV_per_atom": -1.869, "band_gap_eV": 0.91, "least_direct_gap_eV": 0.91, "magnetic_order": "none"}, "notes_on_the_results": {"notes": ["Relaxed ZnSc₂S₄: space group Fd-3m, 14 atoms in the primitive cell, 20.41 Å³ per atom, 3.30 g/cm³", "Neighbours: Zn has 4 S at 2.34 Å [ZnS₄ tetrahedron]. Sc has 6 S at 2.57 Å [ScS₆ octahedron]. S has 1 Zn at 2.34 Å and 3 Sc at 2.57 Å. The shortest Sc–Sc distance is 3.70 Å.", "Formation energy: −1.869 eV per atom, from hcp Zn (space group P6_3/mmc), hcp Sc (space group P6_3/mmc, ferromagnetic in r²SCAN+D4, unlike the real metal; the moments lower it by about 40 meV per atom) and orthorhombic S₈ (space group Fddd).", "Magnetism: no moments survive from a start with parallel spins.", "Band gap (r²SCAN+D4): 0.91 eV, direct, at Γ."]}, "run_times": {"this_calculation": ["r²SCAN+D4 single point, 3 runs (14 atoms): from 5 s (128 k-points) to 8 s (3×3×3 k-mesh, spin-polarised) on 4 vCPUs (AMD EPYC), summing to 18 s.", "r²SCAN+D4 relaxation (14 atoms, 4×4×4 k-mesh, 5 steps): 7 s on 4 vCPUs (AMD EPYC).", "r²SCAN+D4 single point with band energies, 2 runs (14 atoms, 5×5×5 k-mesh): 4 s (bands at 2 k-points) and 7 s (bands at 32 k-points) on 4 vCPUs (AMD EPYC).", "Together these used 2.4 vCPU-minutes."]}}